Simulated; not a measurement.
{"formula": "LaCuGa4", "space_group": "Cmcm", "property": "Bader charges", "method": {"name": "r²SCAN, with Bader's analysis of the density", "program": "our DFT code", "known_error": "In our tests on over 100 crystals, our DFT code's and VASP's mean charges of an element differed by 0.01 e in the median, and by about 0.3 e at most, in perchlorates, where our DFT code's match a calculation with all the electrons."}, "notes": ["Sites are numbered by element in the order of the structure's list, and are given only where an element's atoms differ by 0.05 e or more.", "A Bader charge is not an oxidation state: in a salt it's usually smaller, and in an alloy it also counts how the atoms share the space.", "Our own script averages the atoms' charges, and gives any maximum of the density on a bond between two like atoms of a non-metal or metalloid to those atoms.", "Electrons between the atoms, as in an electride, count as an atom's unless the density has a maximum there."], "structure": {"cell": {"a": 4.213, "b": 16.025, "c": 6.681}, "sites": [["La", "4c", 0, 0.3875, 0.25], ["Cu", "4c", 0, 0.7256, 0.25], ["Ga", "4a", 0, 0, 0], ["Ga", "4c", 0, 0.5757, 0.25], ["Ga", "8f", 0, 0.186, 0.055]], "relaxed_in": "r²SCAN", "starting_structure": "a calculated one from the Alexandria database"}, "values": {"mean_charges_e": {"La": 1.37, "Cu": -0.5, "Ga": -0.22}, "charges_of_unlike_sites_e": {"Ga1": -0.35, "Ga2": -0.21, "Ga3": -0.16}, "mean_basin_volumes_Å3": {"La": 21.9, "Cu": 15.1, "Ga": 19.0}}, "ground_state": {"method": "r²SCAN", "program": "our DFT code", "energy_above_hull_meV_per_atom": 81, "magnetic_order": "none"}, "notes_on_the_results": {"notes": ["The remaining notes are on the crystal's structure and ground state.", "The crystal's relaxation began in space group P2_1/m with 12 atoms in the primitive cell, and ended within 0.03 Å of the higher symmetry of space group Cmcm."]}, "run_times": {"this_property": ["Our DFT code, r²SCAN single point with Bader charges (12 atoms, 384 k-points): 15 s on 16 vCPUs (AMD EPYC)."]}}